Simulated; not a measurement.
{"formula": "V4O7F5", "space_group": "P1", "property": "Bader charges", "method": {"name": "r²SCAN+U (U = 1 eV on V), with Bader's analysis of the density", "program": "our DFT code", "known_error": "In our tests on over 100 crystals, our DFT code's and VASP's mean charges of an element differed by 0.01 e in the median, and by about 0.3 e at most, in perchlorates, where our DFT code's match a calculation with all the electrons."}, "notes": ["Sites are numbered by element in the order of the structure's list, and are given only where an element's atoms differ by 0.05 e or more.", "A Bader charge is not an oxidation state: in a salt it's usually smaller, and in an alloy it also counts how the atoms share the space.", "Our own script averages the atoms' charges, and gives any maximum of the density on a bond between two like atoms of a non-metal or metalloid to those atoms.", "The remaining notes are on the crystal's structure and ground state.", "r²SCAN+U can choose the wrong magnetic order, or give one to a crystal that really has none.", "A U can give moments to a compound with one d electron that really has none, as it does the metal SrVO₃, and VO₂, whose ions really pair."], "caution": "The crystal's structure or ground state is in some doubt; see the notes after the results.", "structure": {"cell": {"a": 5.079, "b": 5.246, "c": 7.289, "alpha": 93.12, "beta": 90.36, "gamma": 90.22}, "sites": [["V", "1a", 0, 0, 0], ["V", "1a", 0.0077, 0.9885, 0.5118], ["V", "1a", 0.4973, 0.4892, 0.0225], ["V", "1a", 0.5709, 0.4863, 0.5179], ["O", "1a", 0.3317, 0.2329, 0.9554], ["O", "1a", 0.4446, 0.5233, 0.2411], ["O", "1a", 0.6259, 0.5128, 0.7363], ["O", "1a", 0.7475, 0.82, 0.0307], ["O", "1a", 0.7523, 0.2323, 0.4483], ["O", "1a", 0.8264, 0.7333, 0.4496], ["O", "1a", 0.9591, 0.0202, 0.735], ["F", "1a", 0.1313, 0.0226, 0.2479], ["F", "1a", 0.2453, 0.3274, 0.5328], ["F", "1a", 0.2484, 0.7254, 0.9413], ["F", "1a", 0.3337, 0.8272, 0.5324], ["F", "1a", 0.8326, 0.3308, 0.0443]], "relaxed_in": "r²SCAN+U (U = 1 eV on V)", "starting_structure": "a calculated one from the Materials Project"}, "values": {"mean_charges_e": {"V": 2.37, "O": -0.86, "F": -0.69}, "charges_of_unlike_sites_e": {"V1": 2.28, "V2": 2.42, "V3": 2.39, "V4": 2.4, "O1": -0.87, "O2": -0.84, "O3": -0.82, "O4": -0.85, "O5": -0.9, "O6": -0.88, "O7": -0.87}, "mean_basin_volumes_Å3": {"V": 6.6, "O": 14.3, "F": 13.3}}, "ground_state": {"method": "r²SCAN+U", "program": "our DFT code", "energy_above_hull_meV_per_atom": 17, "magnetic_order": "antiferromagnetic"}, "notes_on_the_results": {"notes": ["The remaining notes are on the crystal's structure and ground state.", "Another structure of this formula, one from the Materials Project in space group P1 too but with its atoms arranged differently, lies 6 meV per atom below the crystal."]}, "run_times": {"this_property": ["Our DFT code, r²SCAN+U single point with Bader charges (32 atoms, 96 k-points, spin-polarised): 1.8 min on 16 vCPUs (Intel Xeon)."]}}